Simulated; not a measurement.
{"formula": "MnGa2TeSe3", "space_group": "P1", "property": "electric field gradients and quadrupole couplings", "method": {"name": "r²SCAN+rVV10", "program": "dft", "known_error": "In our tests on 74 crystals, none a known magnet or with a U, 83 quadrupole couplings lay typically 10% from the measured ones, but small ones can be far off, and in four salts with nearly degenerate d orbitals Fe's Mössbauer splittings were mostly 1.6 to 3 times too large."}, "notes": ["The gradients are for atoms at rest. Vzz is the tensor's principal value of largest size. A coupling is the size of eQVzz/h, for the isotope's tabulated quadrupole moment Q (Stone, IAEA, INDC(NDS)-0833, 2021). A site's number counts its element's sites in the structure's order.", "Spin–orbit coupling is left out, which can move the gradients at and beside Te. In our tests it moved some heavy elements' by next to nothing, and Bi's in Bi₂Se₃ by over half.", "The gradients are those of the magnetic state, whose order, uneven filling of the orbitals or slight distortion can give a site a gradient or an asymmetry that the structure's symmetry forbids. Where it makes a site's atoms differ, the largest is given. An NQR line leaves out the hyperfine field of that order, which would split it.", "The remaining notes are on the crystal's structure and ground state.", "Without a U, the gap in r²SCAN+rVV10 of a compound with moments on an open d shell can be several times too narrow.", "r²SCAN+rVV10 can choose the wrong magnetic order, or give one to a crystal that really has none."], "caution": "Some of these results are doubtful; see the notes after them.", "structure": {"cell": {"a": 5.723, "b": 5.824, "c": 6.787, "alpha": 113.96, "beta": 114.34, "gamma": 90.85}, "sites": [["Mn", "1a", 0, 0, 0], ["Ga", "1a", 0.5281, 0.4875, 0.012], ["Ga", "1a", 0.7842, 0.2587, 0.5209], ["Te", "1a", 0.3974, 0.8602, 0.2925], ["Se", "1a", 0.156, 0.1219, 0.7491], ["Se", "1a", 0.626, 0.6048, 0.7459], ["Se", "1a", 0.9085, 0.3944, 0.2776]], "relaxed_in": "r²SCAN+rVV10", "starting_structure": "a calculated one from the Open Quantum Materials Database"}, "values": {"sites": {"Mn": {"Vzz_1e21_V_per_m2": 1.57, "asymmetry": 0.86, "isotope": "55Mn", "quadrupole_coupling_size_MHz": 12.5, "highest_NQR_line_MHz": 3.39}, "Ga1": {"Vzz_1e21_V_per_m2": 0.59, "asymmetry": 0.94, "Vzz_axis": "at 42° to its shortest bond (to Se)", "isotope": "69Ga", "quadrupole_coupling_size_MHz": 2.45, "highest_NQR_line_MHz": 1.39}, "Ga2": {"Vzz_1e21_V_per_m2": 0.74, "asymmetry": 0.92, "Vzz_axis": "at 59° to its shortest bond (to Se)", "isotope": "69Ga", "quadrupole_coupling_size_MHz": 3.06, "highest_NQR_line_MHz": 1.73}, "Te": {"Vzz_1e21_V_per_m2": -32.4, "asymmetry": 0.65}, "Se1": {"Vzz_1e21_V_per_m2": -20.2, "asymmetry": 0.7}, "Se2": {"Vzz_1e21_V_per_m2": -21.3, "asymmetry": 0.67}, "Se3": {"Vzz_1e21_V_per_m2": -19.9, "asymmetry": 0.76}}}, "ground_state": {"method": "r²SCAN+rVV10", "program": "dft", "energy_above_hull_meV_per_atom": 15, "magnetic_order": "antiferromagnetic"}, "notes_on_the_results": {"notes": ["By Löwdin's projections, Ga1's p orbital along the axis of Vzz holds 0.59 electrons, and the two across it 0.60 each on average; Ga2's p orbital along the axis of Vzz holds 0.61 electrons, and the two across it 0.59 each on average. These counts move charge from anions to cations, so they compare only between sites with like neighbours, and to about 0.03 electron. In our tests an imbalance of under 0.2 electron followed the gradient poorly.", "Where the asymmetry is near 1, Vzz's sign and axis say little."]}, "run_times": {"this_property": ["r²SCAN+rVV10 single point with electric field gradients (14 atoms, 120 k-points, spin-polarised): 90 s on 16 vCPUs (AMD EPYC).", "r²SCAN+rVV10 single point (14 atoms, 120 k-points, spin-polarised): 1.9 min on 16 vCPUs (AMD EPYC).", "Together these used 55 vCPU-minutes."]}}